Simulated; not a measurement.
{"formula": "MgTiO3", "space_group": "R-3", "property": "relaxed structure and ground state", "method": {"name": "r²SCAN0", "program": "dft", "in_general": "The crystal is relaxed with density functional theory in a plane-wave PAW code, using r²SCAN0, a hybrid of r²SCAN with a quarter of exact exchange, with spin. DFT starts from a learned potential's guess (PET-MAD or PET-OMat) where that lies near the starting structure, and from the starting structure too where the guess goes far. A few collinear magnetic orders are tried wherever a moment survives, and the relaxation keeps the starting symmetry unless such an order lowers it. All this is at 0 K, for perfectly ordered crystals, without zero-point energy, spin–orbit coupling, a Hubbard U or long-range dispersion forces. Here r²SCAN relaxes each crystal first and searches its magnetic orders. r²SCAN0 then relaxes it again on a coarser k-mesh, and its energy is corrected to the usual mesh by the change that r²SCAN shows between the two. In HSE06, where we tested it, that leaves an error of about 2 meV per atom in an insulator, and up to 20 in a metal. Where both functionals give a crystal no moments and a gap of over 0.15 eV, and r²SCAN shows that the coarser mesh displaces its structure, that is corrected in the same way."}, "structure": {"cell": {"a": 5.021, "c": 13.786}, "sites": [["Mg", "6c", 0, 0, 0.1451], ["Ti", "6c", 0, 0, 0.3553], ["O", "18f", 0.0178, 0.3722, 0.9203]], "relaxed_in": "r²SCAN0", "starting_structure": "a measured one from the Crystallography Open Database", "before_relaxation": {"space_group": "R-3", "cell": {"a": 5.054, "c": 13.898}, "sites": [["Mg", "6c", 0, 0, 0.1444], ["Ti", "6c", 0, 0, 0.355], ["O", "18f", 0.0174, 0.3726, 0.9203]]}}, "values": {"volume_Å3_per_atom": 10.03, "density_g_per_cm3": 3.98, "band_gap_eV": 6.5, "least_direct_gap_eV": 6.52, "magnetic_order": "none"}, "measured": ["Measured at an unlisted temperature: a = 5.054 Å and c = 13.898 Å (Yamanaka, American Mineralogist, 2005; COD 9003758). The relaxed volume is 2.1% smaller. In the measured cell, the relaxed fractional coordinates put every atom within 0.01 Å of its measured place."], "notes_on_the_results": {"notes": ["Relaxed MgTiO₃: space group R-3, 10 atoms in the primitive cell, 10.03 Å³ per atom, 3.98 g/cm³", "Neighbours: Mg has 6 O (3 at 2.04 and 3 at 2.14 Å) [MgO₆ octahedron, angles 77 to 102°]. Ti has 6 O (3 at 1.85 and 3 at 2.08 Å) [TiO₆ octahedron, uneven bonds, angles 79 to 103°]. O has 2 Ti at 1.85 and 2.08 Å and 2 Mg at 2.04 and 2.14 Å. The shortest Mg–Ti distance is 2.90 Å, Mg–Mg 2.96 Å and Ti–Ti 2.96 Å.", "Formation energy: −3.310 eV per atom, from hcp Mg (space group P6_3/mmc), ω-Ti (space group P6/mmm; r²SCAN0 puts this form 25 meV per atom lower than hcp Ti) and O₂ molecules.", "Magnetism: no moments.", "r²SCAN had relaxed the crystal to 10.23 Å³ per atom.", "Band gap (r²SCAN0): 6.50 eV, indirect, from Γ to a point near k = (0.17, 0.33, 0.46). The least direct gap is 6.52 eV, at a point near k = (0.02, 0.43, 0.33). On this structure r²SCAN's gap is 4.15 eV, from a point near k = (0.43, −0.41, 0.35) to a point near k = (0.17, 0.33, 0.46), and its least direct gap is 4.17 eV. Here k is in the reciprocal axes of the conventional cell."]}, "run_times": {"this_calculation": ["r²SCAN single point, 4 runs (10 atoms): from 2 s (3×3×3 k-mesh) to 23 s (98 k-points, spin-polarised) on 4 vCPUs (Intel Xeon), summing to 39 s.", "r²SCAN relaxation (10 atoms, 98 k-points, 6 steps): 11 s on 4 vCPUs (Intel Xeon).", "r²SCAN0 relaxation (10 atoms, 3×3×3 k-mesh, 6 steps): 2.3 min on 16 vCPUs (Intel Xeon).", "r²SCAN single point with band energies, 3 runs (10 atoms, 98 k-points): from 5 s (bands at 30 k-points) to 8 s (bands at 92 k-points) on 4 vCPUs (Intel Xeon), summing to 19 s.", "r²SCAN0 single point with band energies (10 atoms, 4×4×4 k-mesh, bands at 3 k-points): 77 s on 16 vCPUs (Intel Xeon).", "Together these used 62 vCPU-minutes."]}}